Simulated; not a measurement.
{"formula": "CaYbNBr", "space_group": "R3m", "property": "orbital make-up of the electronic states", "method": {"name": "r²SCAN, with Löwdin's projections of the states", "program": "our DFT code", "known_error": "In our tests on 61 crystals, our DFT code and VASP agreed within 0.05 eV on a centre and 1 point on a share nine times in ten, but another choice of orbitals often changes a share by 10 to 60% of itself, and typically moves a centre by 0.1 eV, or by 0.3 for an early metal's d and 0.7 for a metal's p."}, "notes": ["Our DFT code projects the states on free atoms' orbitals, made orthogonal by Löwdin's method, and our own script averages over energy, so counts and shares are approximate.", "A shell's centre is the mean energy of the middle 80% of its filled states, over all its element's atoms, and its marks are the means around their 10% and 90% points. Its count includes its share of the bonds, so a formally empty shell has one too.", "What a shell has below the lowest energy that is counted, as in the 2s bands of N, O and F, is left out, so its count can be short.", "Energies are from the valence-band top, and states are counted down to −12 eV. A shell may have gaps between its marks, so its centre is a mean and needn't be a level. Weight in a distant band can pull a mark far out, and the centre too.", "The shares of the highest filled and the lowest empty state are means over any states that are degenerate with them. Those within 0.3 eV can differ, since a flatter band nearby can outweigh that state.", "The rest of the states lies in shells that aren't named, such as most elements' outer s, or in no orbital, as between the atoms. Most metals' empty p shells aren't projected on, so their neighbours' counts and shares take in part of that weight.", "The empty d shell of Ca is projected on for the shares, and not for the counts.", "The d shells of Ca and Yb are wide enough to take in part of the neighbours' states, so their weight in the filled states can be too high.", "These states are calculated without spin–orbit coupling, which would split Br 4p and Yb 4f, and could mix or swap the make-up of the band edges.", "The remaining notes are on the crystal's structure and ground state.", "r²SCAN binds trivalent Yb too weakly, by about 0.6 eV for each Yb atom beyond its usual error, and divalent YbCl₂ by 0.4, in our tests against measurement.", "r²SCAN puts ytterbium's filled 4f states too high, so the real gap may be much wider than r²SCAN's."], "values": {"filled_shells": {"Yb 5d": {"electrons_per_atom": 1.2, "centre_eV": -3.95, "lower_mark_eV": -7.1, "upper_mark_eV": -1.3}, "Yb 4f": {"electrons_per_atom": 13.8, "centre_eV": -0.12, "lower_mark_eV": -0.2, "upper_mark_eV": 0.0}, "N 2p": {"electrons_per_atom": 4.5, "centre_eV": -3.23, "lower_mark_eV": -3.9, "upper_mark_eV": -2.9}, "Br 4p": {"electrons_per_atom": 5.5, "centre_eV": -6.47, "lower_mark_eV": -7.5, "upper_mark_eV": -5.1}}, "shares_within_0.3_eV_of_the_valence_band_top_percent": {"Yb 4f": 97, "Yb 5d": 1, "Ca 3d": 1}, "shares_within_0.3_eV_of_the_conduction_band_bottom_percent": {"Ca 3d": 44, "Yb 5d": 31, "Yb 4f": 18, "N 2p": 1, "Br 4p": 1, "the rest": 5}, "shares_of_the_highest_filled_state_percent": {"Yb 4f": 96, "N 2p": 2, "Yb 5d": 1}, "shares_of_the_lowest_empty_state_percent": {"Ca 3d": 40, "Yb 4f": 31, "Yb 5d": 24, "N 2p": 1, "the rest": 4}}, "structure": {"cell": {"a": 3.66, "c": 20.568}, "sites": [["Ca", "3a", 0, 0, 0], ["Yb", "3a", 0, 0, 0.4524], ["N", "3a", 0, 0, 0.7296], ["Br", "3a", 0, 0, 0.2269]], "relaxed_in": "r²SCAN", "starting_structure": "a calculated one from the Open Quantum Materials Database"}, "ground_state": {"method": "r²SCAN", "program": "our DFT code", "energy_above_hull_meV_per_atom": 32, "magnetic_order": "none"}, "notes_on_the_results": {"notes": ["The remaining notes are on the crystal's structure and ground state.", "Spin–orbit coupling takes the ground state's density of states at the Fermi level from 0.00 to 2.32 per eV per atom."]}, "run_times": {"this_property": ["Our DFT code, r²SCAN single point with density of states, 2 runs (4 atoms, 9×9×9 k-mesh, 18×18×18 k-mesh for the density of states): 10 to 32 s each on 16 vCPUs.", "Of these, the runs added for the analysis of the shells (methods run: r²SCAN) used 8.5 vCPU-minutes.", "Of these, the runs added for the analysis of the band edges (methods run: r²SCAN) used 2.7 vCPU-minutes.", "A calculation may also rest on runs that weren't added for it."]}}